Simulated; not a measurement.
{"subject": "A step of wet etching: the Si–O bond of Si(OH)₂F–OSiH₃, attacked in water by H₃PO₄, with 1 further water molecule", "context": "The cluster is a free molecule that stands for one site of SiO₂, with no lattice to hold it. The etchant is met in hot phosphoric acid. Clusters and etchants are crossed systematically, so this needn't be a workable etch, and one step's rate isn't a film's etch rate.", "cluster_smiles": "O[Si:1](O)(F)[O:2][SiH3]", "etchant_smiles": "[OH:3]P(O)(O)=O", "numbered_atoms": "1 is the centre, 2 leaves it, and 3 or an atom like it attacks. Protons on N, O, S and halogens are free to move, so the names are of the starting forms.", "total_charge": 0, "method": {"search": "A learned potential (OrbMol-v2), with a correction for the solvent that we fitted to DFT, searched at random for the complexes, intermediates and saddles, with protons passing directly or by way of the other molecules. It kept only paths on which the named etchant breaks the named bond, though a water may bind the centre too, and which leave the cluster's other bonds whole. So an attack by another of the molecules, on another bond or on a capping group may be faster. Most of that search ran on a quicker network that we taught to copy the potential, which then refined the lowest. All structures are closed shells, so no path by way of radicals, or of the solid's own electrons and holes, was searched.", "structures_and_vibrations": "B3LYP-D4 in PySCF, in a C-PCM continuum of water with SMD's radii (but at least 2 Å for metals), then converged the lowest candidates, followed each saddle downhill to both its ends by relaxations in short steps, and gave the vibrations, by differences of its forces. Its basis is def2-SVP on H to F, and def2-TZVP on heavier atoms without the main groups' f functions, with diffuse functions on N, chalcogens and halogens. Every structure, vibration and energy here is from DFT or beyond. ", "energies": "Final energies are single points by PySCF, in the def2-TZVPD basis with density fitting, in SMD's continuum of water at 25 °C, with SMD18's radii for Br and I and at least 2 Å for each metal. Elements past Kr have def2's scalar-relativistic core potentials, and there is no other relativity, no spin–orbit coupling and no counterpoise correction. The second continuum is C-PCM, with 1.2 times the van der Waals radii (1.32 Å for H, and at least 2.4 Å for metals) and no surface tensions. The values in a vacuum are on the same structures. There most ions with two or more negative charges don't bind their last electrons, which only the basis holds in. CCSD(T) is a composite estimate of its basis limit in a vacuum, with ωB97M-V's solvation energy added: Hartree–Fock in quadruple zeta, MP2's correlation extrapolated from triple and quadruple zeta (both by PySCF), and Psi4's DLPNO-CCSD(T) less its local MP2 in triple zeta, with its normal cut-offs, but for a tight one on pairs and looser ones on triples. The bases are jun-cc-pV(n+d)Z for H, B to F and Al to Cl, cc-pwCVnZ for the d block, and aug-cc-pwCVnZ less its highest diffuse shell for the heavier p block, with core potentials from Cu on. The d block's outer cores and the heavier p block's d shells are correlated, and other cores are frozen. On 14 small reactions of ours, the local approximation was 0.014 eV (0.6% of their mean size) from canonical CCSD(T) on average, and at most 0.04 eV (3%), and bound every complex a little too weakly. ωB97M-V was repeated in def2-QZVPPD, as a check of the basis. Psi4 repeated ωB97M-V as a second code, with PCMSolver's IEF-PCM on the same spheres, in the median of five tilings. It began from PySCF's orbitals in a small basis, and took from PySCF SMD's surface tensions and any core potentials' integrals.", "charges_and_bond_orders": "Charges, Wiberg's bond orders (both in intrinsic atomic orbitals) and frontier levels are ωB97M-V's in SMD. Atoms are numbered by their lines in that point's own structure, and angles are in degrees.", "free_energies": "A free energy adds to each method's energy the zero-point and thermal terms of a rigid rotor and harmonic oscillator, with Grimme's free-rotor entropy for soft modes, at 1 mol/L. Each state is the lowest arrangement that was found for it, with no symmetry number or entropy of conformers, so values are for one bond. Changes of conformer and of hydrogen bonds, the moves of protons away from an intermediate's centre or within the reactants' and products' complexes, and a metal's uptake of water are all taken to be fast.", "barriers_and_rates": "The barrier is the largest rise in free energy along the path, from the separate reactants, their complex, or any intermediate that is reached before that rise's top. B3LYP-D4, with estimated thermal terms, judges which minima off the path are so reached. But where such a minimum seemed deep enough to raise the barrier, and its way in lay within about 30 kJ/mol of that top, ωB97M-V at 25 °C settles it for all methods. Every method's barrier is along the path that is lowest by ωB97M-V, which needn't be its own lowest. Rates are Eyring's, with no tunnelling or recrossing. The continuum is that of pure water at 25 °C at every temperature, which is a rough stand-in for a hot or concentrated bath, and its own entropy is counted in the energy. Bringing molecules together costs a gas's entropy here, so a barrier from the separate reactants probably grows too fast with temperature, by roughly 15 kJ/mol in 100 K, and these rates give no reliable activation energy."}, "known_errors": "These calculations missed their check against measurements, in every method. On 31 measured rates of molecules in water, ωB97M-V's barriers are 13 kJ/mol (17%) off on average, which is over a hundredfold in rate. It orders 49 of 53 clearly different pairs of molecules' rates rightly, but its differences are about as far off as the measured ones are large. Against 19 etch rates of Si, Ge and their compounds, each taken as one site's barrier, it's 27 kJ/mol (30%) off, and orders only 16 of 21 clear pairs rightly, so it doesn't predict selectivities. Its 22 activation energies are 30 kJ/mol (51%) too low on average. No molecule tested an oxidation, fluoride's attack on Si, or any bond of Si or Ge but Si–O, and nothing tested HfO₂, ZrO₂, a low-k film or any III–V compound but AlN. For Si–O bonds, ωB97M-V's barriers are 13 kJ/mol (19%) too high on average for four methylsiloxanes with H₃O⁺ and OH⁻, but 30 (30%) too low against six etch rates of silica. In our own tests, three new searches in place of the one, with an earlier and less thorough way of following them up, moved 102 barriers by 4 kJ/mol (6%) on average, 13 of them by over 10, and by at most 26. Converging and vibrating the structures again in a triple-zeta basis on every atom moved 21 smaller cases' barriers by 1.2 kJ/mol (1.4%) on average, and by at most 4. The forces leave out the grid's response. Adding it, on a finer grid, moved 34 structures' free energies by 0.3 kJ/mol on average (0.4% of a typical barrier), and by at most 3.", "separate_reactants": {"about": "The zero of every level is the cluster alone at 1 mol/L, and the etchant together with its waters at 1 mol/L, each in the continuum.", "cluster": {"centre": "Si2", "centre's_charge": 2.03, "centre's_neighbours": [{"atoms": "Si2–O5", "group": "O(Si), which leaves", "length_ang": 1.601, "bond_order": 0.75, "charge": -1.02, "hydrogen_bonds_accepted": 0}, {"atoms": "Si2–O1", "group": "OH", "length_ang": 1.622, "bond_order": 0.77, "charge": -0.91, "hydrogen_bonds_accepted": 0, "angle_from_the_leaving_atom": 113}, {"atoms": "Si2–O3", "group": "OH", "length_ang": 1.62, "bond_order": 0.77, "charge": -0.91, "hydrogen_bonds_accepted": 0, "angle_from_the_leaving_atom": 109}, {"atoms": "Si2–F4", "group": "F", "length_ang": 1.611, "bond_order": 0.62, "charge": -0.59, "hydrogen_bonds_accepted": 0, "angle_from_the_leaving_atom": 107}], "highest_filled_eV": -11.373, "lowest_empty_eV": 0.613, "imaginary_modes_counted_as_real_per_cm": ["38i"]}, "etchant_with_its_waters": {"molecules": "H₃PO₄ + H₂O", "highest_filled_eV": -11.222}}, "mechanism": "associative: the centre takes a new group, and the bond breaks afterwards", "lowest_path_found": [{"point": "the reactants' complex", "molecules": "Si₂H₅O₃F + H₃PO₄ + H₂O", "free_energy_at_25_C_kJ_per_mol": {"ωB97M-V": 11.9, "PBE0-D3(BJ)": 6.4, "r²SCAN-D4": 6.2, "LC-ωPBE-D3(BJ)": 12.2, "CCSD(T)": 13.9, "ωB97M-V in C-PCM": 13.3}, "energy_without_thermal_terms_by_ωB97M-V_kJ_per_mol": -51.1, "centre": "Si2", "centre's_charge": 2.01, "centre's_neighbours": [{"atoms": "Si2–O5", "group": "O(Si), which leaves", "length_ang": 1.609, "bond_order": 0.74, "charge": -1.02, "hydrogen_bonds_accepted": 0}, {"atoms": "Si2–O1", "group": "OH", "length_ang": 1.618, "bond_order": 0.79, "charge": -0.93, "hydrogen_bonds_accepted": 0, "angle_from_the_leaving_atom": 114}, {"atoms": "Si2–O3", "group": "OH", "length_ang": 1.633, "bond_order": 0.74, "charge": -0.9, "hydrogen_bonds_accepted": 1, "angle_from_the_leaving_atom": 110}, {"atoms": "Si2–F4", "group": "F", "length_ang": 1.602, "bond_order": 0.63, "charge": -0.58, "hydrogen_bonds_accepted": 0, "angle_from_the_leaving_atom": 107}], "imaginary_modes_counted_as_real_per_cm": ["4i"]}, {"point": "saddle 1", "what": "Between the two ends of its descents, Si2–O10 forms.", "unstable_mode_per_cm": "60i", "that_mode_mostly_changes": ["Si2–O10"], "free_energy_at_25_C_kJ_per_mol": {"ωB97M-V": 28.6, "PBE0-D3(BJ)": 30.0, "r²SCAN-D4": 26.8, "LC-ωPBE-D3(BJ)": 30.3, "CCSD(T)": 36.0, "ωB97M-V in C-PCM": 26.3}, "energy_without_thermal_terms_by_ωB97M-V_kJ_per_mol": -40.1, "centre": "Si2", "centre's_charge": 1.95, "centre's_neighbours": [{"atoms": "Si2–O5", "group": "O(Si), which leaves", "length_ang": 1.635, "bond_order": 0.71, "charge": -1.02, "hydrogen_bonds_accepted": 0}, {"atoms": "Si2–O1", "group": "OH", "length_ang": 1.671, "bond_order": 0.68, "charge": -0.87, "hydrogen_bonds_accepted": 1, "angle_from_the_leaving_atom": 117}, {"atoms": "Si2–O3", "group": "OH", "length_ang": 1.636, "bond_order": 0.77, "charge": -0.92, "hydrogen_bonds_accepted": 0, "angle_from_the_leaving_atom": 120}, {"atoms": "Si2–F4", "group": "F", "length_ang": 1.659, "bond_order": 0.55, "charge": -0.63, "hydrogen_bonds_accepted": 0, "angle_from_the_leaving_atom": 96}, {"atoms": "Si2–O10", "group": "O(P)", "length_ang": 2.104, "bond_order": 0.28, "charge": -0.98, "hydrogen_bonds_accepted": 0, "angle_from_the_leaving_atom": 84}]}, {"point": "intermediate 1", "what": "an adduct", "molecules": "Si₂H₈PO₇F + H₂O", "free_energy_at_25_C_kJ_per_mol": {"ωB97M-V": 24.0, "PBE0-D3(BJ)": 20.7, "r²SCAN-D4": 17.1, "LC-ωPBE-D3(BJ)": 21.5, "CCSD(T)": 32.0, "ωB97M-V in C-PCM": 19.2}, "energy_without_thermal_terms_by_ωB97M-V_kJ_per_mol": -45.1, "centre": "Si2", "centre's_charge": 1.93, "centre's_neighbours": [{"atoms": "Si2–O5", "group": "O(Si), which leaves", "length_ang": 1.646, "bond_order": 0.7, "charge": -1.02, "hydrogen_bonds_accepted": 0}, {"atoms": "Si2–O1", "group": "OH", "length_ang": 1.679, "bond_order": 0.68, "charge": -0.87, "hydrogen_bonds_accepted": 1, "angle_from_the_leaving_atom": 119}, {"atoms": "Si2–O3", "group": "OH", "length_ang": 1.673, "bond_order": 0.69, "charge": -0.87, "hydrogen_bonds_accepted": 1, "angle_from_the_leaving_atom": 119}, {"atoms": "Si2–F4", "group": "F", "length_ang": 1.69, "bond_order": 0.52, "charge": -0.64, "hydrogen_bonds_accepted": 0, "angle_from_the_leaving_atom": 93}, {"atoms": "Si2–O11", "group": "O(P)", "length_ang": 1.881, "bond_order": 0.4, "charge": -0.97, "hydrogen_bonds_accepted": 0, "angle_from_the_leaving_atom": 89}]}, {"point": "saddle 2", "what": "Between the two ends of its descents, H22 moves from O12 to O5.", "unstable_mode_per_cm": "484i", "that_mode_mostly_changes": ["O5–H22", "O12–H22"], "free_energy_at_25_C_kJ_per_mol": {"ωB97M-V": 57.5, "PBE0-D3(BJ)": 55.4, "r²SCAN-D4": 50.1, "LC-ωPBE-D3(BJ)": 53.9, "CCSD(T)": 67.5, "ωB97M-V in C-PCM": 60.8}, "energy_without_thermal_terms_by_ωB97M-V_kJ_per_mol": -8.4, "centre": "Si2", "centre's_charge": 1.93, "centre's_neighbours": [{"atoms": "Si2–O5", "group": "O(Si), which leaves", "length_ang": 1.817, "bond_order": 0.46, "charge": -0.93, "hydrogen_bonds_accepted": 1}, {"atoms": "Si2–O1", "group": "OH", "length_ang": 1.661, "bond_order": 0.72, "charge": -0.9, "hydrogen_bonds_accepted": 0, "angle_from_the_leaving_atom": 87}, {"atoms": "Si2–O3", "group": "OH", "length_ang": 1.661, "bond_order": 0.73, "charge": -0.91, "hydrogen_bonds_accepted": 0, "angle_from_the_leaving_atom": 88}, {"atoms": "Si2–F4", "group": "F", "length_ang": 1.7, "bond_order": 0.52, "charge": -0.64, "hydrogen_bonds_accepted": 0, "angle_from_the_leaving_atom": 179}, {"atoms": "Si2–O11", "group": "O(P)", "length_ang": 1.708, "bond_order": 0.57, "charge": -0.96, "hydrogen_bonds_accepted": 0, "angle_from_the_leaving_atom": 91}], "other_changing_bonds": [{"atoms": "O5–H22", "length_ang": 1.244, "bond_order": 0.38}, {"atoms": "O12–H22", "length_ang": 1.176, "bond_order": 0.45}]}, {"point": "intermediate 2", "what": "an adduct", "molecules": "Si₂H₈PO₇F + H₂O", "free_energy_at_25_C_kJ_per_mol": {"ωB97M-V": 53.0, "PBE0-D3(BJ)": 51.3, "r²SCAN-D4": 49.1, "LC-ωPBE-D3(BJ)": 51.8, "CCSD(T)": 60.1, "ωB97M-V in C-PCM": 50.2}, "energy_without_thermal_terms_by_ωB97M-V_kJ_per_mol": -18.2, "centre": "Si2", "centre's_charge": 1.95, "centre's_neighbours": [{"atoms": "Si2–O5", "group": "OH(Si), which leaves", "length_ang": 1.992, "bond_order": 0.33, "charge": -0.85, "hydrogen_bonds_accepted": 0}, {"atoms": "Si2–O1", "group": "OH", "length_ang": 1.655, "bond_order": 0.72, "charge": -0.88, "hydrogen_bonds_accepted": 1, "angle_from_the_leaving_atom": 88}, {"atoms": "Si2–O3", "group": "OH", "length_ang": 1.644, "bond_order": 0.75, "charge": -0.89, "hydrogen_bonds_accepted": 0, "angle_from_the_leaving_atom": 82}, {"atoms": "Si2–F4", "group": "F", "length_ang": 1.657, "bond_order": 0.55, "charge": -0.62, "hydrogen_bonds_accepted": 0, "angle_from_the_leaving_atom": 179}, {"atoms": "Si2–O7", "group": "O(P)", "length_ang": 1.682, "bond_order": 0.62, "charge": -0.97, "hydrogen_bonds_accepted": 0, "angle_from_the_leaving_atom": 87}]}, {"point": "saddle 3", "what": "Between the two ends of its descents, Si2–O5 breaks.", "unstable_mode_per_cm": "122i", "that_mode_mostly_changes": ["Si2–O5"], "free_energy_at_25_C_kJ_per_mol": {"ωB97M-V": 52.2, "PBE0-D3(BJ)": 51.8, "r²SCAN-D4": 49.4, "LC-ωPBE-D3(BJ)": 53.6, "CCSD(T)": 59.3, "ωB97M-V in C-PCM": 49.3}, "energy_without_thermal_terms_by_ωB97M-V_kJ_per_mol": -15.9, "note": "By ωB97M-V, with the thermal terms, it lies under a neighbouring minimum, and so is no barrier from that side.", "centre": "Si2", "centre's_charge": 1.97, "centre's_neighbours": [{"atoms": "Si2–O5", "group": "OH(Si), which leaves", "length_ang": 2.258, "bond_order": 0.21, "charge": -0.87, "hydrogen_bonds_accepted": 0}, {"atoms": "Si2–O1", "group": "OH", "length_ang": 1.64, "bond_order": 0.74, "charge": -0.88, "hydrogen_bonds_accepted": 1, "angle_from_the_leaving_atom": 82}, {"atoms": "Si2–O3", "group": "OH", "length_ang": 1.63, "bond_order": 0.77, "charge": -0.89, "hydrogen_bonds_accepted": 0, "angle_from_the_leaving_atom": 79}, {"atoms": "Si2–F4", "group": "F", "length_ang": 1.633, "bond_order": 0.58, "charge": -0.61, "hydrogen_bonds_accepted": 0, "angle_from_the_leaving_atom": 179}, {"atoms": "Si2–O7", "group": "O(P)", "length_ang": 1.658, "bond_order": 0.65, "charge": -0.97, "hydrogen_bonds_accepted": 0, "angle_from_the_leaving_atom": 84}]}, {"point": "the products' complex", "molecules": "SiH₄PO₆F + SiH₄O + H₂O", "free_energy_at_25_C_kJ_per_mol": {"ωB97M-V": 28.7, "PBE0-D3(BJ)": 21.2, "r²SCAN-D4": 22.7, "LC-ωPBE-D3(BJ)": 27.9, "CCSD(T)": 29.7, "ωB97M-V in C-PCM": 39.7}, "energy_without_thermal_terms_by_ωB97M-V_kJ_per_mol": -34.4, "centre": "Si2", "centre's_charge": 2.03, "centre's_neighbours": [{"atoms": "Si2–O5", "group": "OH(Si), which leaves", "length_ang": 3.718, "bond_order": 0, "charge": -0.86, "hydrogen_bonds_accepted": 2}, {"atoms": "Si2–O1", "group": "OH", "length_ang": 1.608, "bond_order": 0.81, "charge": -0.92, "hydrogen_bonds_accepted": 0}, {"atoms": "Si2–O3", "group": "OH", "length_ang": 1.613, "bond_order": 0.79, "charge": -0.91, "hydrogen_bonds_accepted": 0}, {"atoms": "Si2–F4", "group": "F", "length_ang": 1.601, "bond_order": 0.63, "charge": -0.58, "hydrogen_bonds_accepted": 0}, {"atoms": "Si2–O10", "group": "O(P)", "length_ang": 1.635, "bond_order": 0.68, "charge": -0.98, "hydrogen_bonds_accepted": 0}], "imaginary_modes_counted_as_real_per_cm": ["16i"]}], "barrier": {"at_25_C_kJ_per_mol": {"ωB97M-V": 57.5, "PBE0-D3(BJ)": 55.4, "r²SCAN-D4": 50.1, "LC-ωPBE-D3(BJ)": 53.9, "CCSD(T)": 67.5, "ωB97M-V in C-PCM": 60.8}, "range_over_the_methods_kJ_per_mol": 17.4, "that_range_as_percent_of_ωB97M-V's_barrier": 30, "by_ωB97M-V_it_runs": "from the separate reactants to saddle 2", "its_parts_by_ωB97M-V_kJ_per_mol": {"energy_in_a_vacuum": -41.3, "the_continuum": 32.9, "zero_point_energy": 6.7, "thermal_enthalpy": -5.1, "minus_T_times_entropy": 64.2}, "the_same_rise_by_the_structures'_B3LYP-D4_kJ_per_mol": 56.4, "the_same_rise_in_repeats_kJ_per_mol": {"ωB97M-V/def2-QZVPPD": 62.3, "ωB97M-V by Psi4": 57.7}}, "rates": [{"celsius": 25, "barrier_by_ωB97M-V_kJ_per_mol": 57.5, "log10_of_the_rate_per_second_with_1_mol_per_L_of_etchant": {"ωB97M-V": 2.7, "PBE0-D3(BJ)": 3.1, "r²SCAN-D4": 4.0, "LC-ωPBE-D3(BJ)": 3.4, "CCSD(T)": 1.0, "ωB97M-V in C-PCM": 2.1}, "log10_of_the_dilute_rate_constant_from_the_separate_reactants_by_ωB97M-V_L_per_mol_s": 2.7}, {"celsius": 80, "barrier_by_ωB97M-V_kJ_per_mol": 69.1, "log10_of_the_rate_per_second_with_1_mol_per_L_of_etchant": {"ωB97M-V": 2.7, "PBE0-D3(BJ)": 3.0, "r²SCAN-D4": 3.7, "LC-ωPBE-D3(BJ)": 3.2, "CCSD(T)": 1.2, "ωB97M-V in C-PCM": 2.2}}, {"celsius": 160, "barrier_by_ωB97M-V_kJ_per_mol": 85.7, "log10_of_the_rate_per_second_with_1_mol_per_L_of_etchant": {"ωB97M-V": 2.6, "PBE0-D3(BJ)": 2.9, "r²SCAN-D4": 3.5, "LC-ωPBE-D3(BJ)": 3.1, "CCSD(T)": 1.4, "ωB97M-V in C-PCM": 2.2}}], "net_reaction": {"about": "That bond's reaction with the neutral reagent, between separate molecules in the continuum with no explicit water, each at 1 mol/L but for water, which is pure. Against eight measured equilibria, ωB97M-V's net reactions are 28 kJ/mol (109%) too favourable for the four in which HF replaces a borate's OH, and 6 (47%) off on average for the rest.", "smiles": "O=P(O)(O)O + O[Si](O)(F)O[SiH3] >> O=P(O)(O)O[Si](O)(O)F + O[SiH3]", "free_energy_at_25_C_kJ_per_mol": {"ωB97M-V": 17.0, "PBE0-D3(BJ)": 16.9, "r²SCAN-D4": 16.9, "LC-ωPBE-D3(BJ)": 16.7, "CCSD(T)": 17.7, "ωB97M-V in C-PCM": 18.8}, "energy_without_thermal_terms_by_ωB97M-V_kJ_per_mol": 13.4}, "other_saddles_or_held_points": {"about": "These are the structures' own B3LYP-D4 energies, with no thermal terms, above the reactants' complex. None is on the paths above.", "list": [{"between": ["the reactants' complex", "an adduct"], "is_a_saddle": true, "energy_kJ_per_mol": 49.8, "changing_bonds_ang": ["O–H 1.22", "Si–O 1.98", "O–H 1.20"]}, {"between": ["the products' complex", "intermediate 1"], "is_a_saddle": true, "energy_kJ_per_mol": 71.6, "changing_bonds_ang": ["Si–O 1.90", "O–H 1.24", "O–H 1.19"]}, {"between": ["intermediate 2", "an adduct"], "is_a_saddle": true, "energy_kJ_per_mol": 74.5, "changing_bonds_ang": ["O–H 1.43", "Si–O 1.85", "O–H 1.17", "O–H 1.26", "O–H 1.07"]}, {"between": ["the products' complex", "an adduct"], "is_a_saddle": true, "energy_kJ_per_mol": 76.2, "changing_bonds_ang": ["O–H 1.45", "Si–O 1.88", "O–H 1.18", "O–H 1.25", "O–H 1.53", "O–H 1.04", "O–H 1.07"]}]}, "starts_in_the_search": 11598, "series": ["Si–OSiH₃, with OH or F on the centre, in which what changes is the number of F groups on the centre", "Si(OH)₂F–OSiH₃ with each etchant"], "structures_ang": {"the separate cluster": ["O -0.941 -0.602 2.108", "Si -0.196 0.343 1.020", "O 1.367 0.497 1.417", "F -0.907 1.789 1.046", "O -0.298 -0.211 -0.478", "Si 0.208 -0.415 -2.037", "H -1.900 -0.738 2.070", "H 1.624 0.772 2.311", "H -0.472 0.583 -2.893", "H -0.159 -1.785 -2.459", "H 1.676 -0.231 -2.105"], "the reactants' complex": ["O 0.482 -1.036 2.377", "Si -0.200 0.404 2.095", "O 0.707 1.289 1.065", "F -0.213 1.148 3.514", "O -1.720 0.329 1.575", "Si -2.899 -0.393 0.668", "O 0.822 -1.961 -0.125", "P 1.650 -1.154 -1.053", "O 0.844 -0.407 -2.173", "O 2.654 -2.082 -1.831", "O 2.559 -0.090 -0.323", "O -0.298 1.842 -1.370", "H 0.676 -1.545 1.548", "H 0.275 1.643 0.243", "H -2.692 -1.860 0.663", "H -2.826 0.135 -0.714", "H -4.205 -0.058 1.275", "H 2.034 0.510 0.276", "H 0.377 0.443 -1.900", "H 3.206 -1.653 -2.509", "H 0.032 2.633 -1.828", "H -1.265 1.865 -1.473"], "saddle 1": ["O 1.112 0.021 1.960", "Si 0.486 1.299 1.084", "O -1.128 1.570 1.096", "F 0.831 2.458 2.221", "O 1.423 1.933 -0.097", "Si 1.947 1.544 -1.613", "O -1.553 -2.137 -0.516", "P -0.080 -1.685 -0.335", "O 0.511 -2.287 0.985", "O 0.088 -0.196 -0.341", "O 0.616 -2.423 -1.536", "O -3.120 -0.175 0.049", "H 1.424 0.238 2.853", "H -1.723 0.960 0.616", "H 0.832 1.518 -2.587", "H 2.895 2.617 -2.001", "H 2.665 0.248 -1.625", "H -2.238 -1.413 -0.289", "H 0.826 -1.526 1.571", "H -3.634 0.150 -0.709", "H -3.771 -0.329 0.755", "H 1.590 -2.385 -1.541"], "intermediate 1": ["O -0.512 0.157 2.024", "Si -0.594 1.161 0.681", "O 0.776 1.933 0.112", "F -1.062 2.490 1.613", "O -1.971 1.189 -0.220", "Si -2.645 0.268 -1.411", "O 0.500 -2.102 1.358", "P 0.687 -1.644 -0.125", "O 2.168 -1.593 -0.522", "O 0.119 -2.775 -1.050", "O -0.022 -0.322 -0.326", "O 3.090 0.707 -0.527", "H -0.709 0.572 2.878", "H 0.875 2.843 0.433", "H -3.978 0.854 -1.690", "H -1.832 0.307 -2.650", "H -2.816 -1.138 -0.973", "H 0.097 -1.336 1.883", "H 2.618 -0.618 -0.512", "H -0.801 -3.046 -0.878", "H 2.285 1.240 -0.283", "H 3.731 0.850 0.188"], "saddle 2": ["O -1.468 -0.858 1.825", "Si -0.365 0.326 1.450", "O -0.630 1.965 1.474", "F 0.282 0.323 3.022", "O -1.065 0.305 -0.227", "Si -2.252 -0.706 -0.839", "O 1.256 -1.914 -0.841", "P 1.954 -0.564 -0.399", "O 2.060 0.455 -1.472", "O 3.417 -0.912 0.086", "O 1.161 -0.164 0.859", "O -0.088 1.898 -1.754", "H -1.428 -1.197 2.731", "H -0.319 2.399 2.282", "H -3.553 -0.463 -0.180", "H -1.868 -2.128 -0.733", "H -2.353 -0.331 -2.270", "H 1.581 -2.299 -1.674", "H 0.833 1.492 -1.766", "H 3.484 -1.590 0.782", "H -0.010 2.783 -1.357", "H -0.630 1.179 -0.998"], "intermediate 2": ["O -1.860 0.215 -0.276", "Si -0.436 0.208 -1.120", "O 0.046 1.391 -2.155", "F -1.013 -0.824 -2.282", "O 0.285 1.471 0.241", "Si 0.726 3.096 0.033", "O 0.690 -0.906 -0.553", "P 1.201 -1.417 0.838", "O 2.657 -1.966 0.619", "O 0.345 -2.658 1.219", "O 1.224 -0.308 1.833", "O -2.181 -2.284 1.011", "H -1.918 0.836 0.466", "H -0.167 1.251 -3.090", "H -0.433 3.807 -0.534", "H 1.920 3.209 -0.826", "H 1.031 3.581 1.397", "H 0.668 0.958 1.028", "H 2.742 -2.747 0.041", "H -0.680 -2.548 1.149", "H -2.605 -2.935 0.429", "H -2.243 -1.427 0.533"], "saddle 3": ["O -1.855 0.181 -0.334", "Si -0.472 0.104 -1.211", "O 0.053 1.328 -2.151", "F -1.017 -0.932 -2.350", "O 0.238 1.562 0.359", "Si 0.725 3.145 0.099", "O 0.698 -0.878 -0.565", "P 1.208 -1.424 0.819", "O 2.651 -1.991 0.556", "O 0.339 -2.665 1.169", "O 1.262 -0.348 1.840", "O -2.195 -2.281 1.072", "H -1.859 0.827 0.390", "H -0.100 1.237 -3.104", "H -0.393 3.848 -0.560", "H 1.949 3.203 -0.730", "H 1.001 3.742 1.427", "H 0.669 1.031 1.086", "H 2.714 -2.742 -0.061", "H -0.686 -2.544 1.147", "H -2.649 -2.955 0.541", "H -2.282 -1.447 0.561"], "the products' complex": ["O -0.003 -1.523 -1.374", "Si 1.043 -2.143 -0.321", "O 1.969 -3.290 -0.974", "F 0.283 -2.890 0.873", "O -1.041 0.914 -0.692", "Si -2.129 1.802 -1.605", "O 1.540 1.444 -0.186", "P 2.130 0.498 0.923", "O 1.235 0.599 2.206", "O 1.947 -0.978 0.386", "O 3.539 0.808 1.207", "O -1.340 0.134 1.842", "H -0.425 -0.644 -1.202", "H 2.505 -3.110 -1.762", "H -1.490 1.971 -2.927", "H -3.405 1.059 -1.727", "H -2.373 3.117 -0.966", "H 0.573 1.332 -0.414", "H 0.251 0.412 2.101", "H -1.287 0.664 0.243", "H -1.934 0.624 2.434", "H -1.587 -0.802 1.936"]}, "run_times": ["search by a learned potential (OrbMol-v2) plus a model of solvation, 4 runs (11 to 22 atoms): 97 to 1,734 s each on 16 vCPUs (AMD EPYC, Intel Xeon).", "convergence of saddles, with the descents to their ends, by B3LYP-D4 in C-PCM water, in PySCF, 7 runs (22 atoms): 418 to 728 s each on 8 vCPUs (AMD EPYC, Intel Xeon).", "relaxation of the lowest candidates by B3LYP-D4 in C-PCM water, in PySCF, 5 runs (22 atoms): 170 to 440 s each on 8 vCPUs (AMD EPYC, Intel Xeon).", "vibrations by B3LYP-D4 in C-PCM water, in PySCF, 9 runs (13 to 22 atoms): 157 to 995 s each on 16 vCPUs (AMD EPYC, Intel Xeon).", "def2-TZVPD single points in PySCF, in four functionals in SMD water, and in ωB97M-V also in C-PCM and a vacuum, 16 runs (6 to 22 atoms): 39 to 1,189 s each on 4 vCPUs (AMD EPYC, Intel Xeon).", "relaxation of the lowest candidates by B3LYP-D4 in C-PCM water, in PySCF, 5 runs (6 to 13 atoms): 17 to 359 s each on 4 vCPUs (AMD EPYC).", "vibrations by B3LYP-D4 in C-PCM water, in PySCF, 4 runs (6 to 11 atoms): 21 to 245 s each on 4 vCPUs (AMD EPYC).", "search by a learned potential (OrbMol-v2) plus a model of solvation, 2 runs (6 to 8 atoms): 18 to 161 s each on 4 vCPUs (AMD EPYC).", "ωB97M-V/def2-QZVPPD single point in SMD water, in PySCF, 7 runs (22 atoms): 164 to 307 s each on 16 vCPUs (AMD EPYC, Intel Xeon).", "ωB97M-V/def2-QZVPPD single point in SMD water, in PySCF, 2 runs (11 atoms): 72 to 90 s each on 4 vCPUs (AMD EPYC, Intel Xeon)."]}